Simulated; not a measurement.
{"formula": "BeCr2Se4", "space_group": "Fd-3m", "property": "Bader charges", "method": {"name": "r²SCAN, with Bader's analysis of the density", "program": "our DFT code", "known_error": "In our tests on over 100 crystals, our DFT code's and VASP's mean charges of an element differed by 0.01 e in the median, and by about 0.3 e at most, in perchlorates, where our DFT code's match a calculation with all the electrons."}, "notes": ["A Bader charge is not an oxidation state: in a salt it's usually smaller, and in an alloy it also counts how the atoms share the space.", "Our own script averages the atoms' charges, and gives any maximum of the density on a bond between two like atoms of a non-metal or metalloid to those atoms.", "The remaining notes are on the crystal's structure and ground state.", "r²SCAN can choose the wrong magnetic order, or give one to a crystal that really has none."], "caution": "The crystal's structure or ground state is in some doubt; see the notes after the results.", "structure": {"origin_choice": 2, "cell": {"a": 10.235}, "sites": [["Be", "8a", 0.125, 0.125, 0.125], ["Cr", "16d", 0.5, 0.5, 0.5], ["Se", "32e", 0.2532, 0.2532, 0.2532]], "relaxed_in": "r²SCAN", "starting_structure": "a calculated one, made by putting other elements into a structure from the Materials Project or the Crystallography Open Database and relaxing it with the learned potential PET-OMat"}, "values": {"mean_charges_e": {"Be": 1.63, "Cr": 1.28, "Se": -1.05}, "mean_basin_volumes_Å3": {"Be": 2.6, "Cr": 10.4, "Se": 27.7}}, "ground_state": {"method": "r²SCAN", "program": "our DFT code", "energy_above_hull_meV_per_atom": 4, "magnetic_order": "antiferromagnetic"}, "notes_on_the_results": {"notes": ["The remaining notes are on the crystal's structure and ground state.", "In its magnetic order, a distortion shifts atoms by up to 0.02 Å, which is averaged out in the structure that is given.", "Without a U, the gap in r²SCAN of a compound with moments on an open d shell can be several times too narrow."]}, "run_times": {"this_property": ["Our DFT code, r²SCAN single point with Bader charges (28 atoms, 108 k-points, spin-polarised): 4.2 min on 16 vCPUs (Intel Xeon)."]}}